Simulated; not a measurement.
{"formula": "CaMo2O4", "space_group": "Pnma", "property": "refractive index and optical absorption", "method": {"name": "r²SCAN+U by independent particles, moved to HSE06's gap, without excitons, local fields, phonons or spin–orbit coupling", "program": "dft", "known_error": "We have no test on magnets, and in our tests on 54 other crystals with direct gaps over 1.2 eV, it missed the refractive index measured below the gap by 3% on average."}, "notes": ["In a magnet one shift for all transitions is crude, and those within an ion's own shell, which colour many such crystals, are missing. Its magnetic order, with its orbitals, has less symmetry than the given structure, and so adds to any difference between polarisations. Domains, or warmth, would average that part out.", "The onsets share the error of HSE06's gap. In our one test on a magnet of a 4d or 5d metal HSE06's gap was about 2 eV wider than the measured one, and in 44 magnetic insulators of 3d metals it missed by 0.7 eV on average.", "The remaining notes are on the crystal's structure and ground state.", "The gap in r²SCAN+U may be too narrow, but a U on Mo or W can also open a gap in a crystal that is really a metal.", "r²SCAN+U can choose the wrong magnetic order, or give one to a crystal that really has none."], "caution": "Some of these results are doubtful; see the notes after them.", "values": {"refractive_index_at_long_wavelengths": 2.31, "electronic_permittivity": 5.36, "refractive_index_at_589_nm": 2.42, "refractive_index_at_589_nm_by_polarisation": {"along a": 2.36, "along b": 2.5, "along c": 2.41}, "birefringence_at_long_wavelengths": 0.105, "birefringence_at_589_nm": 0.144, "abbe_number": 14, "onset_of_direct_absorption_at_1_per_μm_eV": 3.0, "onset_above_band_gap_eV": 0.17, "onset_of_direct_absorption_at_10_per_μm_eV": 3.46, "direct_absorption_at_589_nm_per_μm": 0, "efficiency_of_an_ideal_solar_cell_0.5_μm_thick_by_direct_absorption_percent": 4.5}, "structure": {"cell": {"a": 9.511, "b": 3.102, "c": 11.322}, "sites": [["Ca", "4c", 0.2396, 0.25, 0.1564], ["Mo", "4c", 0.0604, 0.25, 0.3844], ["Mo", "4c", 0.0876, 0.25, 0.8985], ["O", "4c", 0.0897, 0.25, 0.5742], ["O", "4c", 0.297, 0.25, 0.8229], ["O", "4c", 0.3792, 0.25, 0.5305], ["O", "4c", 0.4722, 0.25, 0.2839]], "relaxed_in": "r²SCAN+U (U = 2.7 eV on Mo)", "starting_structure": "a calculated one from the Materials Project"}, "ground_state": {"method": "r²SCAN+U", "program": "dft", "energy_above_hull_meV_per_atom": 0, "magnetic_order": "antiferromagnetic"}, "notes_on_the_results": {"notes": ["Every transition is moved down by 0.50 eV, which makes the least direct gap 2.89 eV, as in HSE06. The band gap in HSE06 is 2.83 eV, and without phonons nothing is absorbed between the two.", "The transition across r²SCAN+U's least direct gap is forbidden or nearly so: its Kane energy 2|p|²/m is under 0.01 eV. The first transition at that point whose mean Kane energy is 1 eV or more lies 1.21 eV higher.", "The polarisations' onsets lie close together: their spread, from where one reaches 1 per μm to where all do, is 0.02 eV.", "Up to 10 eV, the mean ε₂, smoothed, has peaks of 3.1 at 4.2 eV and 7.8 at 7.1 eV.", "Sunlight (AM1.5G) offers 2.9 mA/cm² above the band gap of 2.83 eV, of which a film 500 nm thick on a mirror, with no reflection at its front, absorbs 1.9 by direct transitions. With only the radiative loss of a perfect absorber with that gap, a film's efficiency would be 4.5%.", "The order of its spins splits polarisations that the given structure makes alike, so the spread of the onsets is unsure, and the birefringence may owe something to that order.", "HSE06 can hold up moments and open a false gap in a compound of a 4d or 5d metal that is really a metal, as many ruthenates and molybdates are.", "The remaining notes are on the crystal's structure and ground state.", "The lowest calculated mixture of competing phases rests on the fitted energy of Mo, with which that metal's compounds are usually off by 0.1 eV for each of its atoms, and seldom by over 0.3. Alloys and other metal-rich compounds of Mo are left out in r²SCAN+U, and one of them might lower the mixture.", "In its magnetic order, a distortion shifts atoms by up to 0.03 Å, which is averaged out in the structure that is given.", "A U works against bonds between atoms of Mo or W, and favours moments in their place: in our tests with r²SCAN, it removed the pairs of MoO₂'s measured structure, and took the real La₂Mo₂O₇ from 9 to 67 meV per atom above the hull. Here such atoms have moments and lie near enough to bond, so those moments, the structure and any gap may be false, and the crystal may seem more stable than it is."]}, "run_times": {"this_property": ["HSE06 single point with band energies (56 atoms, 12 k-points, bands at 7 k-points, spin-polarised): 2.1 min on 32 vCPUs (AMD EPYC).", "PBEsol+U single point (56 atoms, 4 k-points, spin-polarised): 18 s on 4 vCPUs (AMD EPYC).", "HSE06 single point (56 atoms, 12 k-points, spin-polarised): 8.1 min on 32 vCPUs (AMD EPYC).", "r²SCAN+U single point with independent-particle optics, 2 runs (56 atoms, 60 k-points, spin-polarised): 2.9 min (1 k-point for the optics, 203 empty bands) and 1.8 h (271 empty bands) on 16 vCPUs (AMD EPYC).", "Together these used 36 vCPU-hours."]}}